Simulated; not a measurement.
{"formula": "Ba2ScNbS6", "space_group": "R-3m", "property": "refractive index and optical absorption", "method": {"name": "r²SCAN by independent particles, moved to HSE06's gap, without excitons, local fields, phonons or spin–orbit coupling", "program": "dft", "known_error": "In our tests on 54 crystals with direct gaps over 1.2 eV, it missed the refractive index measured below the gap by 3% on average, while Abbe numbers were about a quarter too high, and absorption near the edge was often only half the measured."}, "caution": "Some of these results are doubtful; see the notes after them.", "values": {"refractive_index_at_long_wavelengths": 3.13, "electronic_permittivity": 9.79, "refractive_index_at_589_nm": 3.17, "refractive_index_at_589_nm_by_polarisation": {"across c": 3.01, "along c": 3.56}, "birefringence_at_long_wavelengths": 0.052, "birefringence_at_589_nm": 0.556, "abbe_number": null, "onset_of_direct_absorption_at_1_per_μm_eV": 1.12, "onset_above_band_gap_eV": 0.51, "onset_of_direct_absorption_at_10_per_μm_eV": 1.61, "direct_absorption_at_589_nm_per_μm": 40, "efficiency_of_an_ideal_solar_cell_0.5_μm_thick_by_direct_absorption_percent": 14.6}, "structure": {"cell": {"a": 6.945, "c": 35.301}, "sites": [["Ba", "6c", 0, 0, 0.1274], ["Ba", "6c", 0, 0, 0.2919], ["Sc", "6c", 0, 0, 0.4129], ["Nb", "3a", 0, 0, 0], ["Nb", "3b", 0, 0, 0.5], ["S", "18h", 0.1633, 0.8367, 0.04], ["S", "18h", 0.1656, 0.8344, 0.4588]], "relaxed_in": "r²SCAN", "starting_structure": "a calculated one from the Alexandria database"}, "ground_state": {"method": "r²SCAN", "program": "dft", "energy_above_hull_meV_per_atom": 45, "magnetic_order": "none"}, "notes_on_the_results": {"notes": ["Every transition is moved up by 0.42 eV, which makes the least direct gap 0.61 eV, as in HSE06. That is also its band gap.", "The transition across r²SCAN's least direct gap, at Γ, is forbidden or nearly so: its Kane energy 2|p|²/m is under 0.01 eV. The first transition at that point whose mean Kane energy is 1 eV or more lies 1.34 eV higher.", "Direct absorption that is under 1 per μm, but can still matter in a thick piece, begins at the least direct gap of 0.61 eV.", "Some polarisation reaches 1 per μm at 0.89 eV, and at 1.14 eV all of them do, a spread of 0.26 eV. By axis, it is first reached at 0.89 eV across c and 1.14 eV along c. In between, the strongest absorption falls back to 1.1 per μm, at 1.08 eV.", "Up to 8 eV, the mean ε₂, smoothed, has peaks of 12 at 2.0 eV, 6.6 at 4.3 eV and 7.4 at 6.8 eV.", "Light of 589 nm lies above the direct gap, so the index there is the real part of a complex one, which we haven't tested and which can change fast with the wavelength. The mean index doesn't rise from 656 nm to 486, where it is 3.88 and 2.62, so it has no Abbe number.", "Sunlight (AM1.5G) offers 61.8 mA/cm² above the band gap of 0.61 eV, of which a film 500 nm thick on a mirror, with no reflection at its front, absorbs 47.3. With only the radiative loss of a perfect absorber with that gap, a film's efficiency would be 14.6%. That is as uncertain as the absorption near the edge.", "The shift exceeds the gap that it corrects, so the strength of the absorption near the edge is uncertain.", "The onsets share the error of HSE06's gap. In our tests on 27 semiconductors to which it gave under 1 eV, HSE06 missed the measured gap by 0.2 eV on average.", "The remaining notes are on the crystal's structure and ground state.", "In r²SCAN, a gap as narrow as this crystal's is often half the real one, or less."]}, "run_times": {"this_property": ["HSE06 single point (20 atoms, 32 k-points): 29 s on 16 vCPUs (AMD EPYC).", "HSE06 single point (20 atoms, 32 k-points): 2.1 min on 16 vCPUs (AMD EPYC).", "HSE06 single point with band energies (20 atoms, 32 k-points, bands at 3 k-points): 55 s on 16 vCPUs (AMD EPYC).", "r²SCAN single point with independent-particle optics, 2 runs (20 atoms, 64 k-points): 28 s (1 k-point for the optics, 66 empty bands) and 13 min (130 empty bands) on 4 vCPUs (AMD EPYC).", "Together these used 1.9 vCPU-hours."]}}